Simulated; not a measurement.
{"formula": "BiO(IO3)", "space_group": "Pca2_1", "property": "point defect", "of": {"defect": "Bi vacancy"}, "method": {"name": "HSE06 supercell at one k-point, with the atoms held where r²SCAN+rVV10 left them after a search in PBEsol, and corrected for its size", "program": "VASP 6.6.1, with our DFT code for the band gap and the permittivities, and pydefect 0.10.1 for the correction"}, "notes": ["Charges from +3 to −3 were calculated, in a supercell of 96 atoms whose images lie 11.4 Å apart. There, at one mean-value k-point, away from Γ, VASP relaxed 68 defect structures with PBEsol, and then, with r²SCAN+rVV10, the best at each charge that the defect held. A relaxation stops, often at its first step in the second functional, once it is predicted to gain under 4 meV more in the first or 8 meV in the second, and that gain is counted. One that runs out of steps may have up to 50 meV left. The size correction (after Kumagai and Oba) uses a static permittivity of 17 to 41 by axis.", "Each charge's spin was chosen at a k-point that splits degenerate levels, and in PBEsol unless another came close there, so a higher one may be the true one. Only the nearest neighbours are listed, so longer bonds may be left out.", "In such a compound of Bi, HSE06's gap may be too wide as well as too narrow, and the levels' depths err with it.", "The remaining notes are on the crystal's structure and ground state.", "Without spin–orbit coupling, a wide gap in r²SCAN+rVV10 of an oxide of Bi is typically within about 10% of the measured edge of absorption.", "With spin–orbit coupling a gap in r²SCAN+rVV10 is usually too narrow, so it needn't be nearer the real one than the gap without."], "caution": "Some of these results are doubtful; see the notes after them.", "structure": {"cell": {"a": 5.621, "b": 11.016, "c": 5.702}, "sites": [["Bi", "4a", 0.016, 0.1102, 0], ["I", "4a", 0.0021, 0.368, 0.4776], ["O", "4a", 0.1177, 0.2189, 0.3859], ["O", "4a", 0.1531, 0.7017, 0.227], ["O", "4a", 0.2398, 0.001, 0.7359], ["O", "4a", 0.2418, 0.4315, 0.1342]], "relaxed_in": "r²SCAN+rVV10", "starting_structure": "a measured one from the Crystallography Open Database"}, "values": {"host_band_gap_eV": 3.54, "stable_charges": [2, 1, -3], "transition_levels": [{"charges": "+2/+1", "above_valence_band_eV": 0.45, "below_conduction_band_eV": 3.1}, {"charges": "+1/-3", "above_valence_band_eV": 1.28, "below_conduction_band_eV": 2.27}]}, "ground_state": {"method": "r²SCAN+rVV10", "program": "our DFT code", "energy_above_hull_meV_per_atom": 0, "magnetic_order": "none"}, "notes_on_the_results": {"notes": ["VASP then ran HSE06 on seven of the defect's structures and on the perfect cell, with the atoms held. Those are the states that were stable in r²SCAN or might become so, and the hybrid hasn't tested any other charge. The valence-band top is the perfect cell's highest level, moved by r²SCAN's step from its k-point to the true top, and the gap of 3.5 eV is HSE06's by our DFT code. These values leave out spin–orbit coupling, which narrows the ground state's gap by 0.23 eV.", "As the Fermi level rises through the gap, the defect's charge goes from +2 to +1, then −3. (+2/+1) lies 0.45 eV above the valence-band top and 3.10 eV below the conduction-band bottom. (+1/−3) lies 1.28 eV above the valence-band top and 2.27 eV below the conduction-band bottom. It takes more than one electron at once (negative U), and there the charge 0 lies 0.39 eV higher, −1 lies 0.68 eV higher and −2 lies 0.72 eV higher.", "Counting from the valence-band top, the study from r²SCAN+rVV10's energies, in the same gap, has (+2/+1) at 0.57 eV; (+1/−3) at 1.21 eV.", "At a charge of −3, its 7 nearest O (at first 2.27 to 2.76 Å away) move by up to 0.3 Å outwards. At a charge of +1, with two unpaired electrons and 96% of the atoms' spin on two O, one O atom nearby moves 1.3 Å towards the site, and then has 1 O at 1.22 Å, while one other O atom moves 0.8 Å towards the site. At a charge of +2, with one unpaired electron and 93% of the atoms' spin on three O, one O atom nearby moves 2.6 Å, into the empty site, and then has 2 O at 1.37 Å.", "At a charge of +2, HSE06 leaves a force of 2.0 eV/Å, net of any in the perfect cell, on an atom, so that state might gain up to some tenths of an eV by relaxing.", "At a charge of −1 at least one starting structure didn't settle, or rearranged the whole cell, and is left out. At a charge of −1 or above, the vacancy's holes can bond the anions around it in many ways. So further starting structures brought those anions together, or moved one towards the empty site. The most promising new structures, if any, were also relaxed in r²SCAN+rVV10, and count where it finds them clearly lower. A still lower one isn't ruled out."], "on_the_method": {"known_error": "This sort of defect wasn't checked systematically, but donors' levels deeper than 0.1 eV were 0.3 eV from measured ones on average, and anion vacancies' 0.5 eV."}}, "run_times": {"this_property": ["Our DFT code, r²SCAN single point (24 atoms, 24 k-points): 15 s on 4 vCPUs (AMD EPYC).", "Our DFT code, r²SCAN single point (24 atoms, 120 k-points): 10 s on 16 vCPUs (AMD EPYC).", "Our DFT code, r²SCAN single point with band energies, 3 runs (24 atoms, 24 k-points): from 13 s (bands at 48 k-points) to 21 s (bands at 61 k-points) on 16 vCPUs, summing to 54 s.", "Our DFT code, HSE06 single point with band energies (24 atoms, 24 k-points, bands at 4 k-points): 2.8 min on 16 vCPUs (AMD EPYC).", "Our DFT code, r²SCAN single point with band energies (24 atoms, 75 k-points, bands at 4 k-points): 31 s on 4 vCPUs (AMD EPYC).", "Our DFT code, r²SCAN DFPT Γ-point phonons, permittivity and Born charges with their ground state (24 atoms, 24 k-points, further k-points of its own for the field's response): 1.8 min on 16 vCPUs (AMD EPYC).", "Our DFT code, r²SCAN DFPT Γ-point phonons with their ground state (24 atoms, 100 k-points): 3.3 min on 16 vCPUs (AMD EPYC).", "pydefect, finite-size charge corrections, 92 runs: 2 to 4 s each on 4 vCPUs, summing to 3.5 min.", "Its runs, timed or not, include those on the perfect crystal, and the semilocal search for the defect's structures."]}}